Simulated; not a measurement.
{"formula": "Cu3TaS4", "space_group": "P-43m", "property": "surface energy and band edges", "of": {"face": "(1 0 0)", "termination": "half a plane of Cu, with 2 S at 1.41 Å beneath it as cut"}, "method": {"name": "r²SCAN on a slab, with HSE06 for the band edges that are marked so", "program": "dft", "known_error": "In our tests on ten faces, ionisation energies were on average 0.4 eV off in HSE06 and 0.8 in r²SCAN, and up to 1.1 and 1.7 too low (MgO), and seven faces' affinities 0.3 and 0.4 eV off on average, and up to 0.9 and 1.2; the surface energy is untested."}, "notes": ["The band edges are the crystal's own, and leave out the face's states in the gap.", "The cut leaves half of one plane on each side, and a face that ends in a whole plane can have very different values.", "The cut breaks 6.6 Cu–S (2.36 Å) bonds per nm², besides 3.3 Cu–Ta (2.75 Å) contacts, for the two new faces together.", "The slab is bare and stoichiometric. A learned potential (PET-OMat) chose its cut and starting positions, from which r²SCAN relaxed it, with its middle held. A reconstruction may have been missed.", "The values leave out spin–orbit coupling.", "The remaining notes are on the crystal's structure and ground state.", "r²SCAN puts Cu's and Ag's filled d levels too high, so such a compound's gap is typically 0.6 to 1.1 eV too narrow, and can close."], "values": {"surface_energy_J_per_m2": 0.49, "ionisation_energy_eV": 4.74, "electron_affinity_eV": 2.65, "ionisation_energy_hse06_eV": 5.26, "electron_affinity_hse06_eV": 2.33, "gap_at_face_eV": 1.72, "empty_surface_states_below_conduction_bottom_eV": 0.38, "tensile_surface_stress_averaged_over_directions_N_per_m": -0.1, "outer_atoms_move_out_from_slab_middle_A": {"Cu": -0.28}}, "structure": {"cell": {"a": 5.493}, "sites": [["Cu", "3c", 0, 0.5, 0.5], ["Ta", "1b", 0.5, 0.5, 0.5], ["S", "4e", 0.2576, 0.2576, 0.2576]], "relaxed_in": "r²SCAN", "starting_structure": "a calculated one from the Materials Project", "slab": {"atoms": 64, "thickness_A": 22.0, "surface_cell": {"a": 7.77, "b": 7.77, "gamma": 90.0}}}, "ground_state": {"method": "r²SCAN", "program": "dft", "energy_above_hull_meV_per_atom": 0, "magnetic_order": "none"}, "run_times": {"this_property": ["The learned potential PET-OMat, first guess at the structure, which DFT may not use (8 atoms): 12 s on 4 vCPUs (AMD EPYC).", "The learned potential PET-OMat, screening and relaxations of candidate slabs, 3 runs (at most 128 atoms): from 41 s (1 face) to 3.5 min (8 faces) on 16 vCPUs, summing to 5.6 min.", "r²SCAN relaxation in a fixed cell, 7 runs (cell with vacuum): from 16 s (24 atoms, 9 k-points, 4 steps) to 53 s (48 atoms, 25 k-points, 4 steps) on 16 vCPUs (AMD EPYC), summing to 3.2 min.", "r²SCAN single point, 10 runs: from 8 s (8 atoms, 72 k-points) to 62 s (48 atoms, 9 k-points, cell with vacuum) on 4 vCPUs (AMD EPYC), summing to 4.6 min.", "r²SCAN single point, 5 runs (cell with vacuum): from 15 s (40 atoms, 12 k-points) to 39 s (32 atoms, 49 k-points) on 16 vCPUs (AMD EPYC), summing to 2.3 min.", "r²SCAN single point with band energies, 3 runs (cell with vacuum): from 46 s (48 atoms, 49 k-points, bands at 7 k-points) to 69 s (40 atoms, 12 k-points, bands at 29 k-points) on 16 vCPUs (AMD EPYC), summing to 3.0 min.", "r²SCAN single point with band energies (8 atoms, 54 k-points, bands at 1 k-point): 7 s on 4 vCPUs (AMD EPYC).", "HSE06 single point with band energies (8 atoms, 54 k-points, bands at 4 k-points): 13 s on 16 vCPUs (AMD EPYC).", "HSE06 single point, 3 runs (cell with vacuum): from 34 s (24 atoms, 6 k-points) to 97 s (32 atoms, 9 k-points) on 16 vCPUs (AMD EPYC), summing to 3.6 min.", "Together these used 5.1 vCPU-hours.", "These runs were for 3 cuts of its faces together."]}}